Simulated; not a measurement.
{"formula": "Al4GeS7", "space_group": "Pmn2_1", "property": "large polarons", "method": {"name": "r²SCAN, by Fröhlich's model and Feynman's solution of it, from the band masses, the Born charges and the vibrations at Γ", "program": "dft", "known_error": "In our tests on six simple semiconductors and halides, the electrons' coupling lay within 20% of the value that follows from measurements in five (listed by Devreese, arXiv:cond-mat/0004497) and was half of it in CuCl (whose measured phonon we took from memory), and holes, edges of d or f bands and compounds of Pb, Bi or Po weren't tested."}, "notes": ["Masses are in electron masses, at the polar phonons' energy from each band edge, and α is the Fröhlich coupling. The model leaves out short-range forces, which can trap a carrier whatever its α.", "Here k is in the reciprocal vectors of the cell that is given.", "The remaining notes are on the crystal's structure and ground state.", "The gap in r²SCAN is typically 20 to 30% too narrow, by our tests."], "caution": "Some of these results are doubtful; see the notes after them.", "structure": {"cell": {"a": 15.062, "b": 6.283, "c": 6.061}, "sites": [["Al", "4b", 0.1219, 0.1763, 0], ["Al", "4b", 0.2497, 0.3281, 0.4698], ["Ge", "2a", 0, 0.6766, 0.6667], ["S", "2a", 0, 0.324, 0.8476], ["S", "4b", 0.1165, 0.825, 0.9052], ["S", "4b", 0.1253, 0.1848, 0.3623], ["S", "4b", 0.2456, 0.3288, 0.8528]], "relaxed_in": "r²SCAN", "starting_structure": "a calculated one from the Alexandria database"}, "values": {"electron_frohlich_coupling": null, "electron_polaron_binding_meV": null, "electron_polaron_mass_m_e": null, "hole_frohlich_coupling": null, "hole_polaron_binding_meV": null, "hole_polaron_mass_m_e": null, "mean_longitudinal_polar_phonon_meV": 35}, "ground_state": {"method": "r²SCAN", "program": "dft", "energy_above_hull_meV_per_atom": 56, "magnetic_order": "none"}, "notes_on_the_results": {"notes": ["ε∞ is 4.64 and ε₀ is 8.42, and 1/ε∞ − 1/ε₀, as a mean over directions, is 0.0961. The longitudinal polar modes that screen most lie between 11 and 68 meV. One mean stands for them only roughly.", "Electrons, at the zone-boundary point k = (0, 0.5, 0): the conductivity mass is 0.70, and α uses ⟨√m⟩² = 0.78. Summed over the polar modes, α is 1.78, and with a mean phonon of 35 meV the length √(ħ/2mω) is 11.8 Å. The polaron is bound by 64.5 meV, and its mass is 1.0. With the band's anisotropy, the coupling is taken to add to the polaron's mass as α = 2.03 would in a round band. By direction and band, the masses run from about 0.39 to 1.2 or more, so one mass stands for them only roughly. None of these numbers for the electrons counts as a value, since in r²SCAN another valley at the zone-boundary point k = (0.5, 0.5, 0.5), or a flat stretch of the band, lies within 0.05 eV of their edge, and the model leaves that out.", "Holes, at a point near k = (0.42, 0.23, 0.43): the conductivity mass is 2.8, and α uses ⟨√m⟩² = 4.8. Summed over the polar modes, α is 4.50, and with a mean phonon of 35 meV the length √(ħ/2mω) is 4.8 Å. The polaron is bound by 168 meV, and its mass is 16. With the band's anisotropy, the coupling is taken to add to the polaron's mass as α = 5.74 would in a round band. By direction and band, the masses run from about 2.2 to 16 or more, so one mass stands for them only roughly. The polaron's mass is unsure, since at so strong a coupling it rises steeply with any error in α, and the carrier may trap itself. None of these numbers for the holes counts as a value, since their band is so far from a parabola that the fitted conductivity mass may be far too light, and since in r²SCAN another valley at the zone-boundary point k = (0.5, 0, 0.5), or a flat stretch of the band, lies within 0.05 eV of their edge, and the model leaves that out."]}, "run_times": {"this_property": ["r²SCAN DFPT Γ-point phonons, permittivity and Born charges with their ground state (24 atoms, 18 k-points, further k-points of its own for the field's response): 56 s on 16 vCPUs (AMD EPYC).", "r²SCAN single point with band energies, 5 runs (24 atoms, 18 k-points): from 13 s (bands at 21 k-points) to 1.8 min (bands at 393 k-points) on 16 vCPUs (Intel Xeon), summing to 3.0 min.", "r²SCAN single point with band energies, 3 runs (24 atoms, 18 k-points): from 19 s (bands at 1 k-point) to 31 s (bands at 4 k-points) on 4 vCPUs (Intel Xeon), summing to 80 s.", "Together these used 67 vCPU-minutes."]}}